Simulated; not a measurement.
{"material": "Ruddlesden–Popper Sr₅Ti₄O₁₃ with 1 Pb for Sr in 2 formula units, stress-free", "wanted": "its permittivity, soft modes and gap, as a capacitor's dielectric", "series": ["Ruddlesden–Popper Sr₅Ti₄O₁₃ with 1 M for Sr in 2 formula units, stress-free: M changes", "Ruddlesden–Popper Sr₅Ti₄O₁₃ with n times 1 Pb for Sr, in the lowest arrangement found, stress-free: the share changes"], "method": "Plane-wave PAW DFT in VASP 6.6.1 (a patched build, r10), at 0 K and without spin, in a neutral periodic cell, Sr₉PbTi₈O₂₆. It has a cutoff of 600 eV, mostly the GW potentials, a correction for Pulay stress, and 16 k-points, moved a quarter of a step off Γ. The learned potential PET-MAD relaxed all 3 distinct arrangements of the added and missing atoms. It then searched for distortions from 40 shaken starts, and PBEsol relaxed its lowest minimum. Each functional relaxed the atoms and the lattice itself, and went on downhill wherever a vibration at Γ was unstable, alone or with a strain, whose stiffness was taken from the learned potential. So only distortions with this cell's period were tried. Force constants are by central differences: along all 129 directions in PBEsol, and along the soft and polar ones (31 in r²SCAN+rVV10 and 31 in the LDA) in the others, with PBEsol's between the rest. Optical permittivities and Born charges are by perturbation theory, which VASP doesn't have for meta-GGAs. So each permittivity that is labelled r²SCAN+rVV10 has that functional's structure and forces, but PBEsol's optical part and Born charges on that structure. For fields of 1 MV/cm, the atoms are relaxed at fixed strain under the field's forces on their zero-field Born charges, with the symmetry that the field leaves. Gaps are on a finer mesh through Γ. A hybrid's is for the r²SCAN+rVV10 structure, as PBEsol's gap there plus the hybrid's change from it on a coarse mesh. The dielectric-dependent hybrid is PBE0 with its share of exact exchange set to 1 over PBEsol's mean optical permittivity there.", "definitions": "Permittivities are relative and at fixed strain, for one domain with classical ions at 0 K, and have no part from moving walls, hopping defects or carriers. a, b and c are the conventional axes of the ideal Ruddlesden–Popper structure, as this cell deforms them. Where it shears them, values along a, b and c are along the three perpendicular directions that lie nearest to them. A mean is a third of the trace. A numerical range is for every force constant being 0.1 eV/Å² stiffer or softer, and a permittivity is given as over a value where a direction that carries a dipole is too flat to resolve. The permittivity between two fields is the change in electric displacement over the change in field, each applied to the relaxed cell. An axis's soft mode is the lowest transverse vibration that gives at least a tenth of the ions' permittivity along it, or else the one that gives most. Where several give about a tenth, a slight change in the forces can change which that is. A negative frequency is an imaginary one. A polar distortion is one that allows a polarisation which the ions on their ideal sites wouldn't, and may be only a dopant's off-centring. Shifts are from the nearest ideal sites, less the anions' mean shift. Their polarisation has no part from the electrons, and includes that of the atoms that move around a dopant or vacancy, which isn't ferroelectricity. Space groups hold within 0.012 Å, and coordinations are Hoppe's effective ones. A cell's framework is the bonds of the cations on Ti's sites, up to 1.3 times each one's mean length. The cell counts as its phase while it keeps most of the ideal framework's bonds, gains few others, and keeps roughly its shape, so it may be tilted, distorted, or rebuilt around a dopant.", "known_errors": ["Against measurements, where the first method is judged by marks that were set beforehand. In these checks alone, a cell with any polar distortion counts as having a 1/ε of 0, since none of the measured crystals is ferroelectric.", "1/ε of titanates and KTaO₃ at room temperature, in r²SCAN+rVV10, PBEsol and the LDA: 5 values are off by a mean 46%, 61% and 32%, or with signs −43%, −61% and −12% (mark 20%). That misses. Scored again afterwards, with each polar cell's own permittivity: 5 values are off by a mean 36%, 42% and 32%, or with signs −33%, −41% and −12%.", "1/ε of rutile, titanates and BaZrO₃ under 50 K, in r²SCAN+rVV10, PBEsol and the LDA: 6 values are off by a mean 32%, 49% and 31%, or with signs −27%, −49% and −2.7% (mark 20%). That misses.", "1/ε between undoped oxides or their axes, in r²SCAN+rVV10, PBEsol and the LDA: 20 changes are off by 23%, 24% and 26% of their mean size (mark 50%); the sign is right in 20, 20 and 20 of 20 (mark 80%). That passes. Scored again afterwards, with each polar cell's own permittivity: 20 changes are off by 24%, 26% and 26% of their mean size; the sign is right in 20, 19 and 20 of 20.", "1/ε with doping or alloying, in rutile, perovskites and MgO, where Al in rutile has only a sign, in r²SCAN+rVV10, PBEsol and the LDA: 7 changes are off by 132%, 122% and 136% of their mean size (mark 50%); the sign is right in 8, 5 and 7 of 10 (mark 80%). That misses. Scored again afterwards, with each polar cell's own permittivity: 7 changes are off by 62%, 72% and 63% of their mean size; the sign is right in 8, 6 and 7 of 10.", "Whether a crystal, alloy or strained film is ferroelectric when cold, in r²SCAN+rVV10, PBEsol and the LDA: it's right in 17, 15 and 17 of 19 (mark 80%). That passes.", "SrTiO₃'s permittivity between ±1 MV/cm at room temperature, from a fit that is probably extrapolated, and which of two directions in rutile a field lowers more, in r²SCAN+rVV10, PBEsol and the LDA: 1 value is off by 39%, 54% and 17%, or with signs 39%, 54% and 17% (mark 30%); the sign is right in 1, 1 and 1 of 1 (mark 100%). That misses.", "Undoped oxides' soft modes at room temperature, in r²SCAN+rVV10, PBEsol and the LDA: 11 values are off by a mean 17%, 27% and 15%, or with signs −14%, −27% and −9% (mark 15%). That misses.", "Undoped oxides' lattice constants at room temperature, in r²SCAN+rVV10, PBEsol and the LDA: 12 values are off by a mean 0.2%, 0.3% and 1.2%, or with signs −0.2%, −0.3% and −1.2% (mark 0.5%). That passes.", "Undoped oxides' optical permittivity, which for the first method is PBEsol's on its structure, in r²SCAN+rVV10, PBEsol and the LDA: 7 values are off by a mean 15%, 16% and 15%, or with signs 15%, 16% and 15% (mark 10%). That misses.", "Undoped oxides' gaps, mostly optical ones, in HSE06, the dielectric-dependent hybrid, r²SCAN+rVV10, PBEsol and the LDA: 18 values are off by a mean 8%, 6%, 29%, 42% and 40%, or with signs −2.6%, 3.0%, −29%, −42% and −40% (mark 10%); 11 changes are off by 38%, 20%, 38%, 48% and 43% of their mean size (mark 50%); the sign is right in 10, 11, 10, 9 and 10 of 11 (mark 80%). That passes.", "A ferroelectric cell's permittivity is that of one frozen domain. So a dopant or strain that makes it more polar can lower it here, and yet raise it at room temperature, by bringing the Curie point nearer. No such permittivity has a check against measurements.", "A finer k-mesh moved a soft mode's force constant by up to 0.1 eV/Å² in rutile, anatase and SrTiO₃, which is about 3% of a permittivity of 100, and 30% of one of 1,000. Equivalent axes can differ by as much. Four cases were repeated whole on finer meshes, which moved their gaps by under 1%.", "In the first 63 repeats in Quantum ESPRESSO, with other potentials, PBEsol's 1/ε differed by a median 3%. Soft crystals differed more: KTaO₃'s permittivity was about 330 here and 2,500 there, and BaO's 109 and 75.", "A doped cell is one arrangement, and not an average over them. So the arrangement, and the cell's shape, can decide the sign of a change, and of a trend with the share.", "The learned potential slightly favours polar forms. Of the first 135 cells that were searched again from another seed, two ended lower, by 1 and 4 meV per formula unit. "], "doubts": ["Some of these results are doubtful; see the notes after them."], "static_permittivity_along_a_b_c": {"r²SCAN+rVV10": [419, 560, 75.1], "PBEsol": [280, 980, 77.5], "LDA": [222, 293, 64.2]}, "mean_static_permittivity": {"r²SCAN+rVV10": 351, "PBEsol": 447, "LDA": 193}, "optical_permittivity_along_a_b_c": {"PBEsol on the r²SCAN+rVV10 structure": [6.09, 6.15, 5.95], "PBEsol": [6.05, 6.13, 5.95], "LDA": [6.13, 6.17, 5.98]}, "along b (the most polarisable axis in PBEsol)": {"static_permittivity's_numerical_range": {"r²SCAN+rVV10": [445, 760], "PBEsol": [660, 2050], "LDA": [258, 342]}, "permittivity_between_fields_of_±1_MV_per_cm": {"r²SCAN+rVV10": 179, "PBEsol": 198, "LDA": 160}, "polarisation_gained_in_each_field_uC_per_cm2": {"r²SCAN+rVV10": [15.61, 16.0], "PBEsol": [14.44, 20.39], "LDA": [13.96, 14.28]}, "energy_stored_in_each_field_J_per_cm3": {"r²SCAN+rVV10": [5.51, 5.63], "PBEsol": [5.08, 5.37], "LDA": [5.53, 5.67]}}, "soft_mode_along_a_b_c_per_cm": {"r²SCAN+rVV10": [47, 52, 81], "PBEsol": [52, 36, 163], "LDA": [85, 67, 174]}, "its_share_of_the_ions'_permittivity": {"r²SCAN+rVV10": [0.53, 0.24, 0.14], "PBEsol": [0.28, 0.27, 0.15], "LDA": [0.15, 0.13, 0.11]}, "the_cell's_lowest_and_highest_optical_vibration_per_cm": {"PBEsol": [36, 816]}, "gap_eV": {"r²SCAN+rVV10": 1.76, "PBEsol": 1.45, "LDA": 1.3, "HSE06": 2.59, "dielectric-dependent hybrid": 2.66}, "dielectric-dependent_hybrid's_share_of_exact_exchange": 0.165, "space_group": {"r²SCAN+rVV10": "P1, with a polar distortion", "PBEsol": "P1, with a polar distortion", "LDA": "P1, with a polar distortion"}, "a_b_c_A": {"r²SCAN+rVV10": [3.9, 3.892, 35.97], "PBEsol": [3.896, 3.884, 35.896], "LDA": [3.856, 3.848, 35.589]}, "angles_deg": {"r²SCAN+rVV10": [90.0, 90.4, 90.0], "PBEsol": [90.0, 90.4, 90.0], "LDA": [90.0, 90.4, 90.0]}, "volume_per_formula_unit_A3": {"r²SCAN+rVV10": 272.98, "PBEsol": 271.65, "LDA": 263.99}, "mean_polar_shift_of_Ti_along_a_b_c_A": {"r²SCAN+rVV10": [-0.026, 0.001, 0.006], "PBEsol": [-0.016, 0.014, 0.007], "LDA": [-0.014, 0.001, 0.01]}, "polarisation_of_the_ions'_shifts_by_formal_charges_uC_per_cm2": {"r²SCAN+rVV10": 4.7, "PBEsol": 3.9, "LDA": 3.5}, "mean_angle_at_the_anions_that_join_octahedra_deg": {"r²SCAN+rVV10": 175.4, "PBEsol": 173.3, "LDA": 172.9}, "what_explains_them_in_r²SCAN+rVV10": {"by_element": {"Sr": {"mean_bond_A": 2.72, "shortest_bond_A": 2.491, "coordination": 10.8, "largest_shift_A": 0.05, "mean_PBEsol_born_charge_along_a_b_c_e": [2.52, 2.51, 2.61]}, "Pb": {"mean_bond_A": 2.605, "shortest_bond_A": 2.444, "coordination": 7.1, "largest_shift_A": 0.19, "mean_PBEsol_born_charge_along_a_b_c_e": [3.27, 3.33, 4.14]}, "Ti": {"mean_bond_A": 1.951, "shortest_bond_A": 1.873, "coordination": 6.0, "largest_shift_A": 0.05, "mean_PBEsol_born_charge_along_a_b_c_e": [7.04, 7.18, 6.55]}, "O": {"largest_shift_A": 0.18, "mean_PBEsol_born_charge_along_a_b_c_e": [-3.16, -3.21, -3.08]}}, "framework's_bonds": {"ideal": 48, "lost": 0, "new": 0}, "valence_edge": {"over_the_mean_potential_at_the_oxygen_cores_eV": 122.68, "elements'_shares": {"O": 0.63, "Pb": 0.32}}, "conduction_edge": {"over_the_mean_potential_at_the_oxygen_cores_eV": 124.44, "elements'_shares": {"Ti": 0.95}}}, "changes": {"from": "Ruddlesden–Popper Sr₅Ti₄O₁₃, stress-free", "1000 over the mean static permittivity": {"r²SCAN+rVV10": 0.3, "PBEsol": 1.1, "LDA": 0.4, "methods_agree_on_the_sign": "too close to tell"}, "the permittivity between fields of ±1 MV/cm along the most polarisable axis": {"r²SCAN+rVV10": 12.0, "PBEsol": 7.0, "LDA": 10.0, "methods_agree_on_the_sign": "yes"}, "the gap, in eV": {"r²SCAN+rVV10": -0.49, "PBEsol": -0.39, "LDA": -0.54, "HSE06": -0.79, "dielectric-dependent hybrid": -0.73, "methods_agree_on_the_sign": "yes"}}, "r²SCAN+rVV10_structure": {"cell_A": [[3.9, 3.891, -0.013], [3.901, -3.892, -0.015], [-1.886, -1.949, -17.978]], "fractional_positions": {"Sr": "0.2102 0.4972 0.4254; 0.1064 0.4982 0.2153; 0.9998 0.4999 0.0000; 0.7090 0.9953 0.4254; 0.6066 0.9984 0.2152; 0.3908 0.9992 0.7838; 0.4992 0.9993 0.9998; 0.7882 0.5014 0.5746; 0.8922 0.5003 0.7847", "Pb": "0.2678 0.9813 0.5697", "Ti": "0.3352 0.4964 0.6737; 0.4446 0.4982 0.8915; 0.1608 0.9978 0.3258; 0.8333 0.9987 0.6733; 0.0536 0.9989 0.1079; 0.9433 0.9990 0.8909; 0.6622 0.4973 0.3275; 0.5536 0.4991 0.1089", "O": "0.0882 0.2647 0.6761; 0.1004 0.7613 0.6803; 0.2114 0.2412 0.8920; 0.1852 0.7416 0.8881; 0.2767 0.5335 0.5644; 0.4057 0.4963 0.7833; 0.4109 0.2432 0.3260; 0.5919 0.2568 0.6718; 0.2912 0.2605 0.1081; 0.7133 0.2657 0.8955; 0.2109 0.9863 0.4338; 0.8137 0.9956 0.5643; 0.1009 0.0035 0.2169; 0.8880 0.0154 0.7834; 0.0082 0.9924 0.0002; 0.4057 0.7428 0.3235; 0.6020 0.7514 0.6762; 0.3163 0.7606 0.1115; 0.6867 0.7658 0.8915; 0.9053 0.7468 0.3247; 0.9112 0.2475 0.3272; 0.8152 0.7373 0.1090; 0.7903 0.2372 0.1056; 0.7101 0.4975 0.4362; 0.6099 0.4896 0.2169; 0.4940 0.5098 0.0001"}}, "notes_on_the_results": {"doubts": ["In r²SCAN+rVV10 and PBEsol a vibration that carries a dipole is so soft that the static permittivity along b (the most polarisable axis in PBEsol) is uncertain by more than 20%.", "The functionals differ more than twofold on the static permittivity along b (the most polarisable axis in PBEsol).", "In PBEsol a field of 1 MV/cm seems to switch the cell to another polarisation or form, which may even lie slightly lower, so the permittivity between the fields includes that jump, and may not be reversible.", "In r²SCAN+rVV10, PBEsol and the LDA the cell is polar, so its permittivity may be a frozen ferroelectric's, and far from that at room temperature."]}, "run_times": ["a search with the learned potential PET-MAD (44 atoms): 188 s on 16 vCPUs (Intel Xeon).", "PBEsol relaxation in VASP, 3 runs (44 atoms): 615 to 1,319 s each on 32 vCPUs (AMD EPYC, Intel Xeon).", "PBEsol forces on displaced atoms in VASP, 43 runs (44 atoms): 1,058 to 4,449 s each on 32 vCPUs (AMD EPYC, Intel Xeon).", "r²SCAN+rVV10 relaxation in VASP, 2 runs (44 atoms): 2,558 to 3,406 s each on 32 vCPUs (AMD EPYC, Intel Xeon).", "PBEsol permittivity and Born charges by perturbation theory in VASP, 2 runs (44 atoms): 5,218 to 7,590 s each on 32 vCPUs (AMD EPYC, Intel Xeon).", "r²SCAN+rVV10 forces on displaced atoms in VASP, 32 runs (44 atoms): 854 to 2,376 s each on 32 vCPUs (AMD EPYC, Intel Xeon).", "r²SCAN+rVV10 relaxation under constant forces in VASP, 6 runs (44 atoms): 2,282 to 3,162 s each on 32 vCPUs (AMD EPYC, Intel Xeon).", "r²SCAN+rVV10 levels on a fine mesh in VASP (44 atoms): 947 s on 32 vCPUs (Intel Xeon).", "PBEsol relaxation under constant forces in VASP, 6 runs (44 atoms): 973 to 1,416 s each on 32 vCPUs (AMD EPYC, Intel Xeon).", "PBEsol levels on a fine mesh in VASP, 2 runs (44 atoms): 468 to 575 s each on 32 vCPUs (AMD EPYC).", "LDA relaxation in VASP, 3 runs (44 atoms): 473 to 1,326 s each on 32 vCPUs (AMD EPYC, Intel Xeon).", "LDA forces on displaced atoms in VASP, 12 runs (44 atoms): 717 to 2,418 s each on 32 vCPUs (AMD EPYC, Intel Xeon).", "LDA permittivity and Born charges by perturbation theory in VASP (44 atoms): 6,344 s on 32 vCPUs (AMD EPYC).", "LDA relaxation under constant forces in VASP, 3 runs (44 atoms): 1,152 to 1,464 s each on 32 vCPUs (AMD EPYC, Intel Xeon).", "LDA levels on a fine mesh in VASP (44 atoms): 362 s on 32 vCPUs (Intel Xeon).", "HSE06 single point in VASP (44 atoms): 3,161 s on 32 vCPUs (AMD EPYC).", "dielectric-dependent hybrid single point in VASP (44 atoms): 4,215 s on 32 vCPUs (AMD EPYC)."]}